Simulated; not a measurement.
{"formula": "SrLa5In3", "space_group": "P-62m", "property": "orbital make-up of the electronic states", "method": {"name": "r²SCAN, with Löwdin's projections of the states", "program": "our DFT code", "known_error": "In our tests on 61 crystals, our DFT code and VASP agreed within 0.05 eV on a centre and 1 point on a share nine times in ten, but another choice of orbitals often changes a share by 10 to 60% of itself, and typically moves a centre by 0.1 eV, or by 0.3 for an early metal's d and 0.7 for a metal's p."}, "notes": ["Our DFT code projects the states on free atoms' orbitals, made orthogonal by Löwdin's method, and our own script averages over energy, so counts and shares are approximate.", "A shell's centre is the mean energy of the middle 80% of its filled states, over all its element's atoms, and its marks are the means around their 10% and 90% points. Its count includes its share of the bonds, so a formally empty shell has one too.", "Energies are from the Fermi level, and states are counted down to −12 eV, or −17 for La 5d, In 5s and In 5p. A shell may have gaps between its marks, so its centre is a mean and needn't be a level. Weight in a distant band can pull a mark far out, and the centre too.", "Densities of states are of both spins, and are converged to about 5%, except beside narrow peaks and in dips. Those at the Fermi level are averaged over about 0.1 eV, so beside a steep edge they take in its tail.", "The rest of the states lies in shells that aren't named, such as most elements' outer s, or in no orbital, as between the atoms. Most metals' empty p shells aren't projected on, so their neighbours' counts and shares take in part of that weight.", "The empty d shell of Sr is projected on for the shares, and not for the counts.", "The d shells of Sr and La are wide enough to take in part of the neighbours' states, so their weight in the filled states and at the Fermi level can be too high.", "The f shell of La is empty in the free atom, so its count is mixed in from other states, and its weight in the filled states and at the Fermi level depends much on the projection.", "These states are calculated without spin–orbit coupling, which would split In 5p."], "caution": "The crystal's structure or ground state is in some doubt; see the notes after the results.", "values": {"filled_shells": {"La 5d": {"electrons_per_atom": 2.2, "centre_eV": -1.19, "lower_mark_eV": -4.0, "upper_mark_eV": -0.3}, "La 4f": {"electrons_per_atom": 0.1, "centre_eV": -0.74, "lower_mark_eV": -2.4, "upper_mark_eV": -0.2}, "In 5s": {"electrons_per_atom": 1.2, "centre_eV": -5.1, "lower_mark_eV": -5.5, "upper_mark_eV": -4.3}, "In 5p": {"electrons_per_atom": 2.4, "centre_eV": -1.11, "lower_mark_eV": -2.1, "upper_mark_eV": -0.4}}, "states_at_the_fermi_level_per_eV_per_atom": 0.43, "mean_states_per_eV_per_atom_in_ranges_from_the_fermi_level": {"−1.5 to 0 eV": 1.06, "−0.3 to 0 eV": 0.71, "0 to 0.3 eV": 0.61, "0 to 1.5 eV": 1.12}, "shares_at_the_fermi_level_percent": {"La 5d": 62, "In 5p": 21, "La 4f": 7, "Sr 4d": 4, "In 5s": 1, "the rest": 5}, "states_at_the_fermi_level_per_eV_per_atom_of_its_element": {"Sr 4d": 0.14, "La 5d": 0.48, "La 4f": 0.053, "In 5s": 0.01, "In 5p": 0.27}}, "structure": {"cell": {"a": 9.884, "c": 7.169}, "sites": [["Sr", "2e", 0, 0, 0.247], ["La", "3f", 0.3434, 0, 0], ["La", "3g", 0.6694, 0, 0.5], ["La", "4h", "1/3", "2/3", 0.2731], ["In", "3f", 0.6722, 0, 0], ["In", "3g", 0.3359, 0, 0.5]], "relaxed_in": "r²SCAN", "starting_structure": "a calculated one from the Alexandria database"}, "ground_state": {"method": "r²SCAN", "program": "our DFT code", "energy_above_hull_meV_per_atom": 1, "magnetic_order": "ferromagnetic"}, "notes_on_the_results": {"notes": ["Within 1.5 eV of the Fermi level the density of states, per eV and atom and averaged over about 0.1 eV, is highest (2.04) at the upper end of that range. Within 1.5 eV of the Fermi level it is lowest (0.43) at the Fermi level.", "The remaining notes are on the crystal's structure and ground state.", "The crystal's relaxation began in space group P6_3/mcm with 18 atoms in the primitive cell, and didn't keep that symmetry.", "DFT often gives a metal weak moments that the real one lacks, so this one's may not be real."]}, "run_times": {"this_property": ["Our DFT code, r²SCAN single point with density of states, 2 runs (36 atoms, 48 k-points, 320-point k-mesh for the density of states, spin-polarised): 17 min each on 16 vCPUs (AMD EPYC).", "Of these, the runs added for the analysis of the shells (methods run: r²SCAN) used 4.6 vCPU-hours.", "Of these, the runs added for the analysis of the Fermi level (methods run: r²SCAN) used 4.6 vCPU-hours.", "A calculation may also rest on runs that weren't added for it."]}}